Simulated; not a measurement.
{"formula": "Y4RuSe3", "space_group": "Cmmm", "property": "electric field gradients and quadrupole couplings", "method": {"name": "r²SCAN", "program": "dft", "known_error": "In our tests on 74 crystals, 83 quadrupole couplings of various elements lay typically 10% from the measured ones, and within 25% four times in five, though small ones can be far off."}, "notes": ["The gradients are for atoms at rest. Vzz is the tensor's principal value of largest size. A coupling is the size of eQVzz/h, for the isotope's tabulated quadrupole moment Q (Stone, IAEA, INDC(NDS)-0833, 2021). A site's number counts its element's sites in the structure's order."], "caution": "Some of these results are doubtful; see the notes after them.", "structure": {"cell": {"a": 8.507, "b": 11.568, "c": 3.975}, "sites": [["Y", "4g", 0.2604, 0, 0], ["Y", "4j", 0, 0.2765, 0.5], ["Ru", "2c", 0.5, 0, 0.5], ["Se", "2d", 0, 0, 0.5], ["Se", "4e", 0.25, 0.25, 0]], "relaxed_in": "r²SCAN", "starting_structure": "a calculated one from the Alexandria database"}, "values": {"sites": {"Y1": {"Vzz_1e21_V_per_m2": 4.8, "asymmetry": 0.03}, "Y2": {"Vzz_1e21_V_per_m2": -1.85, "asymmetry": 0.14}, "Ru": {"Vzz_1e21_V_per_m2": 21.2, "asymmetry": 0.49, "Vzz_axis": "along b (towards a neighbouring Y)", "isotope": "101Ru", "quadrupole_coupling_size_MHz": 236, "highest_NQR_line_MHz": 67.7}, "Se1": {"Vzz_1e21_V_per_m2": 4.27, "asymmetry": 0.51}, "Se2": {"Vzz_1e21_V_per_m2": -4.27, "asymmetry": 0.93}}}, "ground_state": {"method": "r²SCAN", "program": "dft", "energy_above_hull_meV_per_atom": 43, "magnetic_order": "none"}, "notes_on_the_results": {"notes": ["By Löwdin's projections, Ru's d orbitals hold 7.65 electrons, and dxy + dx²−y² − (dxz + dyz)/2 − dz² is +0.08, with z along the axis of Vzz. These counts move charge from anions to cations, so they compare only between sites with like neighbours, and to about 0.03 electron. A positive imbalance makes Vzz more positive, but uneven p orbitals, which aren't counted, often outweigh it.", "At Y1, Y2, Se1 and Se2, a coarser mesh of k-points may change the gradient by up to a quarter, or by 0.04 × 10²¹ V/m² where it is small.", "Where the asymmetry is near 1, Vzz's sign and axis say little."]}, "run_times": {"this_property": ["r²SCAN single point with electric field gradients, 2 runs (8 atoms): 15 s (960 k-points) and 25 s (2,112 k-points) on 16 vCPUs (AMD EPYC).", "r²SCAN single point (8 atoms, 432 k-points): 30 s on 4 vCPUs (AMD EPYC).", "Together these used 13 vCPU-minutes."]}}